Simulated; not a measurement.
{"subject": "Segregation of Ru to the coincidence interface of Mo(110) with bcc Ta(110)", "series": ["Guests at the coincidence interface of Mo(110) with bcc Ta(110), in which the guest changes", "Ru at the interfaces of Mo (bcc), in which the other material or the faces that meet changes"], "method": "Plane-wave PAW r²SCAN, at a cutoff of 450 eV, with no spin–orbit coupling, zero-point energy or entropy. The periodic cell has 87 sites and one guest for every 0.63 nm² of the interface, 8.2 Å from its images. Its size is fixed, and its second interface, whose atoms are held, is 13.6 Å away across the Mo. The learned potential PET-MAD proposed forms at the interface from 34 starts. r²SCAN relaxed 7 of those forms, mostly the likeliest to be lowest. The perfect crystal, in a cell of 128 sites, was searched likewise. The starts had the guest both on sites and in holes, and an atom that it replaces goes to the perfect crystal. The interface has more symmetry than the whole cell, so some of the forms that were relaxed may be near copies. Only the lowest of any that match is listed. A guest beside a vacancy wasn't tried, and a large one may lie lower there. Nor was it tried on the sites of the Ta or inside that, where it may lie lower. Relaxations ran to 0.015 eV/Å, looser than the program's default, on 6 k-points with a Gaussian smearing of 0.25 eV. Each energy is a single point on 38 k-points, at a smearing of 0.15 eV, with a search for lower electronic states, extrapolated to no smearing. In those the program solves a few k-points and interpolates to the rest, which isn't its default, and the search's trials take a coarser mesh. The other cells' meshes are about as dense. The other methods are such single points on r²SCAN's lowest structures, scaled to their own volume of Mo: PBEsol (360 eV, lengths × 0.9932) and RPBE (360 eV, lengths × 1.008). Neighbours are an element's atoms up to 1.25 times as far as its nearest. A segregation energy is a form's energy less that of the guest's lowest form in the perfect crystal, so a negative one means that the interface binds it. Whether the guest would dissolve or precipitate isn't tested.", "known_errors": "In our tests on 6 cases at interfaces, twice the area moved the lowest segregation energy by 0.04 eV on average (8% of the mean size, and at most 0.11 eV), and the change in the work of separation by 0.07 eV on average (8% of the mean size, and at most 0.18 eV). Harder searches on other potentials found a form over 0.05 eV lower, in the bulk or at the interface, in none of 20 random cases, and on the faces in 4 of 20. None of those tests had a compound wire or SiO2. ", "lab_check": "Too few measurements could be compared to pass or fail our segregation energies at interfaces. Against the only one, a loosely measured enthalpy at Al's interface with Al₂O₃, r²SCAN bound the guest too weakly, by 57% of the measured size.", "clean_interface": {"method": "r²SCAN", "surface_cells_of_wire_and_partner": [9, 8], "angle_between_their_shortest_lattice_vectors_deg": 19.5, "wire_strain_percent": 0, "partner_principal_strains_percent": [1.1, 1.1], "wire_thickness_A": 13.6, "partner_thickness_A": 9.3, "wire_atoms_in_a_full_layer": 9, "wire_atoms_added_at_the_interface": 1, "wires_outer_layers": [{"atoms": 1, "spacing_from_the_partners_first_layer_A": 0.08}, {"atoms": 9, "spacing_from_the_partners_first_layer_A": 2.32}], "pairs_across_the_interface": {"Mo-Ta": {"shortest_A": 2.66, "within_3.89_A": {"pairs_per_nm2": 64.9, "mean_A": 3.0}}}, "work_of_separation_J_m2": 5.29, "parted_face": "The faces keep the interface's own arrangement or number of atoms, so they aren't both perfect.", "work_of_adhesion_against_a_perfect_face_J_m2": 5.01, "work_of_parting_one_layer_within_the_wire_J_m2": 6.02, "found_by": "learned potentials' searches over translations and the number of the wire's atoms, with the lowest forms relaxed in r²SCAN. The orientation and termination were chosen, and the interface was kept sharp."}, "doubts": ["Some of these results are doubtful; see the notes after them."], "in_the_perfect_crystal": [{"form": "in place of Mo", "r²SCAN": {"site_without_the_guest": {"neighbours": "14 Mo at a mean 2.91 Å", "Voronoi_volume_A3": 15.6}, "guest_to_neighbours_A": {"Mo": [2.74, 2.74, 2.74, 2.74, 2.74, 2.74, 2.74, 2.74, 3.12, 3.12, 3.12, 3.12, 3.12, 3.12]}, "guest_Voronoi_volume_A3": 15.7, "largest_move_of_the_host_A": 0.03, "guest_Bader_charge_e": -0.86}}], "at_the_interface": [{"form": "in place of Mo, 1.0 Å from the plane, towards the Ta (the roomiest site)", "r²SCAN": {"site_without_the_guest": {"neighbours": "4 Mo at a mean 2.96 Å and 7 Ta at a mean 2.81 Å", "Voronoi_volume_A3": 16.6}, "guest_to_neighbours_A": {"Ta": [2.6, 2.64, 2.64, 2.76, 2.76, 2.89, 3.24], "Mo": [2.68, 2.79, 3.15, 3.15]}, "guest_Voronoi_volume_A3": 16.2, "largest_move_of_the_host_A": 0.06, "guest_Bader_charge_e": -1.33, "segregation_energy_eV": -1.31}}, {"form": "in place of Mo, 1.3 Å from the plane", "r²SCAN": {"site_without_the_guest": {"neighbours": "11 Mo at a mean 2.92 Å and 3 Ta at a mean 2.94 Å", "Voronoi_volume_A3": 15.8}, "guest_to_neighbours_A": {"Ta": [2.71, 2.74, 3.24], "Mo": [2.71, 2.74, 2.74, 2.74, 2.75, 2.76, 3.12, 3.14, 3.14, 3.14, 3.14]}, "guest_Voronoi_volume_A3": 15.7, "largest_move_of_the_host_A": 0.04, "guest_Bader_charge_e": -0.99, "segregation_energy_eV": -0.38}}, {"form": "in place of Mo, 1.3 Å from the plane", "r²SCAN": {"site_without_the_guest": {"neighbours": "10 Mo at a mean 2.89 Å and 4 Ta at a mean 3.02 Å", "Voronoi_volume_A3": 16.0}, "guest_to_neighbours_A": {"Mo": [2.7, 2.7, 2.75, 2.75, 2.76, 2.76, 3.12, 3.14, 3.14, 3.17], "Ta": [2.79, 2.81, 3.09, 3.19]}, "guest_Voronoi_volume_A3": 15.9, "largest_move_of_the_host_A": 0.04, "guest_Bader_charge_e": -0.99, "segregation_energy_eV": -0.37}}, {"form": "in place of Mo, 1.3 Å from the plane", "r²SCAN": {"site_without_the_guest": {"neighbours": "10 Mo at a mean 2.89 Å and 4 Ta at a mean 3.01 Å", "Voronoi_volume_A3": 15.9}, "guest_to_neighbours_A": {"Mo": [2.71, 2.73, 2.74, 2.75, 2.75, 2.76, 3.14, 3.14, 3.14, 3.15], "Ta": [2.75, 2.76, 3.15, 3.23]}, "guest_Voronoi_volume_A3": 15.9, "largest_move_of_the_host_A": 0.04, "guest_Bader_charge_e": -1.0, "segregation_energy_eV": -0.34}}, {"form": "in place of Mo, 3.5 Å from the plane (the tightest site)", "r²SCAN": {"site_without_the_guest": {"neighbours": "14 Mo at a mean 2.90 Å", "Voronoi_volume_A3": 15.5}, "guest_to_neighbours_A": {"Mo": [2.72, 2.72, 2.73, 2.73, 2.73, 2.73, 2.74, 2.75, 3.09, 3.11, 3.13, 3.13, 3.13, 3.14]}, "guest_Voronoi_volume_A3": 15.6, "largest_move_of_the_host_A": 0.03, "guest_Bader_charge_e": -0.85, "segregation_energy_eV": -0.02}}], "lowest_form": {"segregation_energy_eV": {"r²SCAN": -1.31, "PBEsol": -1.19, "RPBE": -1.21}, "agreement": "The methods agree on the sign. In r²SCAN, PBEsol and RPBE the interface binds the guest. They span 0.12 eV, or 9% of the largest."}, "cohesion": {"method": "The cell is parted between its two materials by 13 Å of vacuum, with a dipole correction, and relaxed. The change in the work of separation is the guest's energy on the faces less that in its lowest form at the interface (Rice and Wang's measure), so a positive one strengthens it and a negative one embrittles it. This is ideal brittle parting, with no plasticity, and it matters only as far as the guest gathers there. r²SCAN relaxed 4 of the potential's forms on the faces. The two materials stay joined at the cell's second interface.", "lab_check": "This sort missed its lab check, of the sign of a guest's effect on adhesion. With the guest in the lowest form that counted on either face, r²SCAN (in some cases r²SCAN+rVV10) had the right sign in 12 of 13 cases where it lowers a measured adhesion, and in 6 of 11 where it raises one (3 of 11 before we found values on oxides' faces unsound, and stopped counting them). With the guest kept on the wire's face those were 9 of 13 and 9 of 11. Most of the measurements are loose, and a bare face can be far more reactive than a real one.", "doubts": ["Some of these results are doubtful; see the notes after them."], "with_the_guest_on_the_face_of_the_wire": {"form": "in place of Mo, in the outermost plane of the face of Mo, which is only of adatoms", "r²SCAN": {"site_without_the_guest": {"neighbours": "4 Mo at a mean 2.58 Å"}, "guest_to_neighbours_A": {"Mo": [2.38, 2.38, 2.77, 2.78]}, "largest_move_of_the_host_A": 0.06, "guest_Bader_charge_e": -0.63, "change_in_work_function_eV": 0.2, "segregation_energy_eV": -1.3}, "change_in_work_of_separation_eV_per_guest": {"r²SCAN": 0.01, "PBEsol": -0.03, "RPBE": -0.08}, "at_this_coverage": {"r²SCAN": {"J_m2": 0.0, "percent_of_the_clean_work": 0.0}}, "agreement": "In RPBE it lowers the work of this parting, which isn't the easiest. In r²SCAN and PBEsol the value is within 0.05 eV of zero. They span 0.09 eV, or 112% of the largest."}, "with_the_guest_on_the_face_of_the_other_material": {"form": "1.7 Å beyond the outermost plane of the face of Ta, with one Mo site left empty on the other face", "r²SCAN": {"site_without_the_guest": {"neighbours": "4 Mo at a mean 2.58 Å"}, "guest_to_neighbours_A": {"Ta": [2.41, 2.42, 2.81, 2.81]}, "largest_move_of_the_host_A": 0.12, "guest_Bader_charge_e": -1.03, "change_in_work_function_eV": -0.49, "segregation_energy_eV": -2.01}, "change_in_work_of_separation_eV_per_guest": {"r²SCAN": -0.7, "PBEsol": -0.52, "RPBE": -0.69}, "at_this_coverage": {"r²SCAN": {"J_m2": -0.18, "percent_of_the_clean_work": -3.4}}, "agreement": "The methods agree on the sign. In r²SCAN, PBEsol and RPBE it lowers the work of separation of the interface. They span 0.18 eV, or 26% of the largest."}, "notes_on_the_results": {"doubts": ["The site that is left empty held a loosely bound atom. The value with the guest on the Ta includes that gain, while those of guests that leave no site empty don't."]}}, "structure": {"about": "The lowest form at the interface, relaxed in r²SCAN, in Å, from the guest outwards. The interface is normal to z.", "cell": [[8.186, 0.0, 0.0], [-2.729, 7.718, 0.0], [-0.627, 1.257, 22.919]], "atoms": "Ru 0.00 0.00 0.00; Ta 0.51 0.70 2.45; Ta -0.81 2.51 0.09; Ta 2.64 0.07 0.10; Mo -0.85 -1.21 -2.24; Ta -2.75 0.18 0.08; Ta 1.09 -2.54 0.07; Mo 0.97 1.37 -2.23; Ta -1.67 -2.36 0.04; Mo 1.88 -1.21 -2.22; Mo -1.77 1.37 -2.22; Ta 1.87 2.64 0.15; Ta -2.23 -0.50 2.62; Ta 0.26 -2.29 2.61; Ta -2.27 2.49 2.60; Ta 3.11 -1.32 2.62; Mo 0.07 -3.78 -2.21; Mo -3.59 -1.19 -2.21; Ta 0.32 3.56 2.54; Ta 3.27 1.50 2.54; Mo 0.06 0.09 -4.43; Ta 3.79 -2.49 0.11; Ta -3.61 2.75 0.11; Ta -2.41 -3.39 2.53; Ta -0.95 -1.36 4.83; Mo -2.67 -3.77 -2.23; Ta -0.92 1.54 4.84; Mo -2.67 0.09 -4.43; Ta 1.80 -0.39 4.84; Mo 0.97 -2.49 -4.43; Mo 2.81 -3.79 -2.22; Mo -4.51 1.38 -2.22; Mo 2.79 0.09 -4.43; Mo -0.84 2.66 -4.43; Mo -1.76 -2.49 -4.44; Mo 1.89 2.67 -4.46; Ta 1.78 2.50 4.84; Ta -3.65 0.57 4.87; Ta 1.74 -3.28 4.86; Mo 3.69 -2.48 -4.43; Mo -3.57 2.66 -4.43; Mo -0.85 -1.20 -6.66; Mo 0.97 1.37 -6.66; Ta 4.47 -2.33 4.87; Ta -3.70 3.45 4.85; Mo 1.88 -1.20 -6.66; Mo -1.76 1.38 -6.66; Ta 0.54 0.48 7.13; Ta -2.24 -0.31 7.15; Ta 0.33 -2.41 7.15; Mo -3.58 -1.20 -6.66; Mo 0.06 -3.77 -6.66; Ta 0.35 3.36 7.15; Ta 3.14 -1.36 7.14; Ta -2.32 2.50 7.18; Ta 3.19 1.64 7.15; Mo -2.67 -3.77 -6.66; Mo 2.79 -3.77 -6.67; Mo -4.48 1.37 -6.67; Ta -2.45 -3.20 7.13; Mo 0.05 0.09 -8.90; Mo -2.67 0.09 -8.89; Mo 0.97 -2.49 -8.90; Mo -0.85 2.66 -8.89; Mo 2.79 0.09 -8.90; Mo -1.76 -2.48 -8.90; Mo 1.88 2.66 -8.90; Mo -0.64 1.40 9.51; Mo 0.33 -1.16 9.58; Mo 2.09 1.34 9.58; Mo -3.57 2.66 -8.90; Mo 3.70 -2.48 -8.90; Mo -2.37 -1.29 9.58; Mo -3.32 1.31 9.55; Mo 3.07 -1.22 9.73; Mo -1.45 3.95 9.55; Mo 1.32 3.93 9.58; Mo -4.13 3.86 9.51; Mo -0.86 -1.19 -11.10; Mo 0.96 1.39 -11.11; Mo 1.84 -1.17 -11.12; Mo -1.76 1.38 -11.14; Mo 0.08 -3.77 -11.11; Mo -3.58 -1.20 -11.11; Mo -2.63 -3.80 -11.12; Mo -4.48 1.36 -11.11; Mo 2.79 -3.77 -11.11"}, "notes_on_the_results": {"doubts": ["One added Mo atom has entered the first layer of Ta, so this interface isn't quite sharp, and further mixing wasn't tried."]}, "run_times": ["relaxations with the learned potential PET-MAD, which propose the guest's sites, 3 runs (87 to 128 atoms): 63 to 114 s each on 16 vCPUs (AMD EPYC, Intel Xeon).", "r²SCAN relaxation, 19 runs (87 to 129 atoms): 177 to 2,121 s each on 8 vCPUs (AMD EPYC, Intel Xeon).", "r²SCAN single point, with a search for lower electronic states, in the DFT code (128 atoms): 340 s on 16 vCPUs (AMD EPYC).", "r²SCAN single point, with a search for lower electronic states, in the DFT code, 2 runs (87 to 128 atoms): 47 to 54 s each on one H200.", "PBEsol stresses of the perfect crystal, for its lattice, in the DFT code (1 atoms): 5 s on 16 vCPUs (AMD EPYC).", "PBEsol single point, with a search for lower electronic states, in the DFT code, 2 runs (128 atoms): 25 to 27 s each on one H200.", "RPBE stresses of the perfect crystal, for its lattice, in the DFT code (1 atoms): 4 s on 16 vCPUs (AMD EPYC).", "RPBE single point, with a search for lower electronic states, in the DFT code, 2 runs (128 atoms): 15 to 18 s each on one H200.", "r²SCAN single point, with a search for lower electronic states, in the DFT code, 8 runs (87 atoms): 776 to 1,803 s each on 8 vCPUs (AMD EPYC, Intel Xeon).", "PBEsol single point, with a search for lower electronic states, in the DFT code, 5 runs (87 atoms): 612 to 2,392 s each on 8 vCPUs (AMD EPYC, Intel Xeon).", "RPBE single point, with a search for lower electronic states, in the DFT code, 5 runs (87 atoms): 376 to 2,494 s each on 8 vCPUs (AMD EPYC, Intel Xeon).", "r²SCAN single point, with a search for lower electronic states, in the DFT code, in which at least one calculation stopped for want of memory, 3 runs (87 atoms): 197 to 2,020 s each on 8 vCPUs (AMD EPYC, AMD EPYC 9755, Intel Xeon).", "r²SCAN single point, with a search for lower electronic states, in the DFT code, 2 runs (87 atoms): 74 to 77 s each on one H100."]}